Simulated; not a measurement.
{"formula": "PdSb2O6", "space_group": "P4_2/mnm", "property": "electric field gradients and quadrupole couplings", "method": {"name": "r²SCAN", "program": "dft", "known_error": "In our tests on 74 crystals, none a known magnet or with a U, 83 quadrupole couplings lay typically 10% from the measured ones, but small ones can be far off, and in four salts with nearly degenerate d orbitals Fe's Mössbauer splittings were mostly 1.6 to 3 times too large."}, "notes": ["The gradients are for atoms at rest. Vzz is the tensor's principal value of largest size. A coupling is the size of eQVzz/h, for the isotope's tabulated quadrupole moment Q (Stone, IAEA, INDC(NDS)-0833, 2021). A site's number counts its element's sites in the structure's order.", "Spin–orbit coupling is left out, which can move the gradients at and beside Sb. In our tests it moved some heavy elements' by next to nothing, and Bi's in Bi₂Se₃ by over half.", "The gradients are those of the magnetic state, whose order, uneven filling of the orbitals or slight distortion can give a site a gradient or an asymmetry that the structure's symmetry forbids. Where it makes a site's atoms differ, the largest is given. An NQR line leaves out the hyperfine field of that order, which would split it.", "The remaining notes are on the crystal's structure and ground state.", "r²SCAN can choose the wrong magnetic order, or give one to a crystal that really has none."], "caution": "Some of these results are doubtful; see the notes after them.", "structure": {"cell": {"a": 4.765, "c": 9.474}, "sites": [["Pd", "2a", 0, 0, 0], ["Sb", "4e", 0, 0, 0.3321], ["O", "4f", 0.3182, 0.3182, 0], ["O", "8j", 0.2962, 0.2962, 0.3199]], "relaxed_in": "r²SCAN", "starting_structure": "a guess, made by putting other elements into another crystal's structure, and relaxing or resizing it with learned potentials"}, "values": {"sites": {"Pd": {"Vzz_1e21_V_per_m2": null}, "Sb": {"Vzz_1e21_V_per_m2": -3.7, "asymmetry": 0.04, "Vzz_axis": "along c", "isotope": "121Sb", "quadrupole_coupling_size_MHz": 48.6, "highest_NQR_line_MHz": 14.6}, "O1": {"Vzz_1e21_V_per_m2": -12.2, "asymmetry": 0.52, "isotope": "17O", "quadrupole_coupling_size_MHz": 7.53, "highest_NQR_line_MHz": 2.15}, "O2": {"Vzz_1e21_V_per_m2": -12.7, "asymmetry": 0.83, "isotope": "17O", "quadrupole_coupling_size_MHz": 7.88, "highest_NQR_line_MHz": 2.14}}}, "ground_state": {"method": "r²SCAN", "program": "dft", "energy_above_hull_meV_per_atom": 0, "magnetic_order": "antiferromagnetic"}, "notes_on_the_results": {"notes": ["In 10²¹ V/m², Vzz comes out as −5.38 (asymmetry 0.22) at Pd. That isn't given as a value, since it's what is left of large parts that cancel, on which our codes have disagreed.", "Among the atoms of Sb, Vzz lies along 2 different directions.", "By Löwdin's projections, Sb's p orbital along the axis of Vzz holds 0.58 electrons, and the two across it 0.58 each on average. These counts move charge from anions to cations, so they compare only between sites with like neighbours, and to about 0.03 electron. In our tests an imbalance of under 0.2 electron followed the gradient poorly.", "Where the asymmetry is near 1, Vzz's sign and axis say little.", "The remaining notes are on the crystal's structure and ground state.", "The ground state's band edges weren't searched for again with spin–orbit coupling, so its gap with that may be too wide.", "Without a U, the gap in r²SCAN of a compound with moments on an open d shell can be several times too narrow."]}, "run_times": {"this_property": ["r²SCAN single point with electric field gradients (36 atoms, 90 k-points, spin-polarised): 30 s on 16 vCPUs (AMD EPYC).", "r²SCAN single point (36 atoms, 90 k-points, spin-polarised): 47 s on 16 vCPUs (AMD EPYC).", "Together these used 21 vCPU-minutes."]}}